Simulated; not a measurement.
{"formula": "BaSrZn2O2Se2", "space_group": "P3m1", "property": "point defect", "of": {"defect": "Ba vacancy"}, "method": {"name": "DD-RSH-CAM supercell at one k-point, with the atoms held where r²SCAN left them after a search in PBEsol, and corrected for its size", "program": "VASP 6.6.1, with our DFT code for the band gap and the permittivities, and pydefect 0.10.1 for the correction"}, "notes": ["Charges from +4 to −2 were calculated, in a supercell of 56 atoms whose images lie 10.8 Å apart. There, at one mean-value k-point, away from Γ, VASP relaxed 34 defect structures with PBEsol, and then, with r²SCAN, the best at each charge that the defect held. A relaxation stops, often at its first step in the second functional, once it is predicted to gain under 4 meV more in the first or 8 meV in the second, and that gain is counted. One that runs out of steps may have up to 50 meV left. The size correction (after Kumagai and Oba) uses a static permittivity of 9.0 to 11.9 by axis.", "At a charge of 0 or above, the vacancy's holes can bond the anions around it in many ways. So further starting structures brought those anions together, or moved one towards the empty site. The most promising new structures, if any, were also relaxed in r²SCAN, and count where it finds them clearly lower. A still lower one isn't ruled out.", "In our tests on nine oxides of Zn, Cd or main-group metals, DD-RSH-CAM's gap was always wider than the measured one, by 0.7 eV on average. So this gap may be too wide, and levels may lie nearer one edge or both than is given.", "The remaining notes are on the crystal's structure and ground state.", "The gap in r²SCAN is typically 20 to 30% too narrow, by our tests."], "caution": "Some of these results are doubtful; see the notes after them.", "values": {"host_band_gap_eV": 4.01, "stable_charges": [4, -2], "further_charges_may_be_stable": true, "transition_levels": [{"charges": "+4/-2", "above_valence_band_eV": 1.73, "below_conduction_band_eV": 2.28}]}, "structure": {"cell": {"a": 4.091, "c": 12.048}, "sites": [["Ba", "1a", 0, 0, 0], ["Sr", "1b", "1/3", "2/3", 0.4996], ["Zn", "1c", "2/3", "1/3", 0.2891], ["Zn", "1c", "2/3", "1/3", 0.7716], ["O", "1c", "2/3", "1/3", 0.4456], ["O", "1c", "2/3", "1/3", 0.9285], ["Se", "1a", 0, 0, 0.6974], ["Se", "1b", "1/3", "2/3", 0.2145]], "relaxed_in": "r²SCAN", "starting_structure": "a calculated one from the Open Quantum Materials Database"}, "ground_state": {"method": "r²SCAN", "program": "our DFT code", "energy_above_hull_meV_per_atom": 24, "magnetic_order": "none"}, "notes_on_the_results": {"notes": ["VASP then ran DD-RSH-CAM on eight of the defect's structures and on the perfect cell, with the atoms held. Those are the states that were stable in r²SCAN or might become so, and the hybrid hasn't tested any other charge. The valence-band top is the perfect cell's highest level, moved by r²SCAN's step from its k-point to the true top, and the gap of 4.0 eV is DD-RSH-CAM's by our DFT code. DD-RSH-CAM's share of exact exchange falls from 100% at short range to 20% at long range, which is the inverse of the crystal's electronic permittivity, and is half way between at 0.4 Å.", "As the Fermi level rises through the gap, the defect's charge goes from +4 to −2. (+4/−2) lies 1.73 eV above the valence-band top and 2.28 eV below the conduction-band bottom. It takes more than one electron at once (negative U), and there the charge +3 lies 0.77 eV higher, +2 lies 0.08 eV higher, +1 lies 1.29 eV higher, 0 lies 1.29 eV higher and −1 lies 0.13 eV higher.", "Counting from the valence-band top, the study from r²SCAN's energies, in HSE06's gap of 3.1 eV, has (+4/−1) unsettled at 1.08 eV; (−1/−2) at 1.12 eV. That puts (−1/−2) 2.02 eV below HSE06's conduction-band bottom. That study's energy at a charge of −1 isn't plain r²SCAN's, whose self-interaction tends to spread a carrier. The trapped hole's energy is taken from its orbital, as calculated in the same structure without that carrier. Not all of that study's levels are settled.", "At a charge of −2, its 3 nearest O (at first 2.51 Å away) move about 0.2 Å outwards. At a charge of +4, one Se atom nearby moves 3.7 Å, into the empty site, and then has 3 O at 1.73 Å.", "At a charge of +4, DD-RSH-CAM leaves a force of 1.4 eV/Å, net of any in the perfect cell, on an atom, so that state might gain up to some tenths of an eV by relaxing. With self-interaction taken out, the study in r²SCAN traps a hole 1.12 eV from the valence-band top, at a charge of −1. Methods can differ by half an eV or more on such a carrier, even on one structure.", "At a charge of +4 it has in effect become Se on Ba's site beside a vacancy of Se. No barrier to that change was calculated, so a plain vacancy may persist, with other levels. Only the nearest neighbours are listed, so longer bonds may be left out."], "on_the_method": {"known_error": "This sort of defect wasn't checked systematically, but donors' levels deeper than 0.1 eV were 0.4 eV from measured ones on average, and anion vacancies' 0.2 eV."}}, "run_times": {"this_property": ["Our DFT code, r²SCAN DFPT permittivity and Born charges with their ground state (8 atoms, 144 k-points, further k-points of its own for the field's response): 32 s on 16 vCPUs (AMD EPYC).", "Our DFT code, RPA@r²SCAN dielectric matrix at one q-point with its ground state (8 atoms, 4 k-points, 728 empty bands, 150 eV screening cutoff): 8 s on 16 vCPUs (AMD EPYC).", "Our DFT code, DD-RSH-CAM single point (8 atoms, 72 k-points): 36 s on 16 vCPUs (AMD EPYC).", "Our DFT code, r²SCAN single point (8 atoms, 72 k-points): 9 s on 4 vCPUs (AMD EPYC).", "Our DFT code, HSE06 single point (8 atoms, 72 k-points): 26 s on 16 vCPUs (AMD EPYC).", "Our DFT code, r²SCAN single point with band energies (8 atoms, 144 k-points, bands at 4 k-points): 9 s on 4 vCPUs (AMD EPYC).", "Our DFT code, r²SCAN DFPT Γ-point phonons, permittivity and Born charges with their ground state (8 atoms, 144 k-points, further k-points of its own for the field's response): 45 s on 16 vCPUs (AMD EPYC).", "pydefect, finite-size charge corrections, 47 runs: 2 to 6 s each on 4 vCPUs, summing to 2.0 min.", "Its runs, timed or not, include those on the perfect crystal, and the semilocal search for the defect's structures."]}}